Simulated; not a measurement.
{"formula": "ScMgIr4", "space_group": "F-43m", "property": "Bader charges", "method": {"name": "r²SCAN, with Bader's analysis of the density", "program": "our DFT code", "known_error": "In our tests on over 100 crystals, our DFT code's and VASP's mean charges of an element differed by 0.01 e in the median, and by about 0.3 e at most, in perchlorates, where our DFT code's match a calculation with all the electrons."}, "notes": ["A Bader charge is not an oxidation state: in a salt it's usually smaller, and in an alloy it also counts how the atoms share the space.", "Our own script averages the atoms' charges, and gives any maximum of the density on a bond between two like atoms of a non-metal or metalloid to those atoms.", "Electrons between the atoms, as in an electride, count as an atom's unless the density has a maximum there.", "The values leave out spin–orbit coupling."], "values": {"mean_charges_e": {"Sc": 1.71, "Mg": 1.66, "Ir": -0.84}, "mean_basin_volumes_Å3": {"Sc": 10.7, "Mg": 5.8, "Ir": 20.6}}, "structure": {"cell": {"a": 7.336}, "sites": [["Sc", "4a", 0, 0, 0], ["Mg", "4c", 0.25, 0.25, 0.25], ["Ir", "16e", 0.6248, 0.6248, 0.6248]], "relaxed_in": "r²SCAN", "starting_structure": "a calculated one from the Alexandria database"}, "ground_state": {"method": "r²SCAN", "program": "our DFT code", "energy_above_hull_meV_per_atom": 56, "magnetic_order": "none"}, "run_times": {"this_property": ["Our DFT code, r²SCAN single point with Bader charges (6 atoms, 1,024 k-points): 11 s on 4 vCPUs (AMD EPYC)."]}}